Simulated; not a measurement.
{"formula": "SrSe", "space_group": "Fm-3m", "property": "the optical frequencies, with the atoms that move in each", "method": {"name": "lattice dynamics at Γ, starting from the crystal as relaxed in vdW-DF2", "program": "VASP 6.6.1", "run_in": "vdW-DF2", "as_run": ["VASP calculated the vibrations at Γ from displacements in vdW-DF2, for the relaxed crystal."], "in_general": "The harmonic frequencies at the zone centre of the primitive cell are calculated in the ground state's own method and magnetic order, for a metal or an insulator. They leave out the longitudinal shift, anharmonicity and the rest of the zone, so they can't show that a crystal is stable. Against 15 or more crystals' measurements, r²SCAN's and HSE06's highest frequency was typically 2 or 3% off, more if soft. Our DFT code gives the force constants, or VASP the forces on displaced atoms, from which our own scripts take them. The scripts impose the crystal's symmetry and the acoustic sum rule, and find the modes."}, "notes": ["VASP calculated the vibrations at Γ from displacements in vdW-DF2, for the relaxed crystal."], "structure": {"cell": {"a": 6.408}, "sites": [["Sr", "4a", 0, 0, 0], ["Se", "4b", 0.5, 0.5, 0.5]], "relaxed_in": "vdW-DF2", "starting_structure": "a measured one from the Crystallography Open Database"}, "values": {"lowest_optical_vibration_at_Γ_in_cm⁻¹": 124, "highest_vibration_at_Γ_without_the_longitudinal_shift_in_cm⁻¹": 124}, "notes_on_the_results": {"notes": ["Optical vibrations at Γ in cm⁻¹: 124 (×3). Its kinetic energy is 53% Se and 47% Sr. In a polar crystal these are the transverse frequencies.", "Each element's frequency in cm⁻¹, if one of its atoms moved in every primitive cell, all in step, with the other atoms held, as a root mean square over sites and directions: Sr 86 and Se 90. The root mean square of all the frequencies at Γ, with the three acoustic ones as zero, is 88 cm⁻¹."]}, "run_times": {"this_calculation": ["VASP, vdW-DF2 forces in one displaced cell for Γ phonons, 2 runs (2 atoms, 6×6×6 k-mesh): 35 s each on 16 vCPUs (Intel Xeon)."]}}